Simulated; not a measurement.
{"formula": "BeSeO3·H2O", "space_group": "P2_12_12_1", "property": "point defect", "of": {"defect": "O vacancy", "site": ["O", "4a", 0.2336, 0.4152, 0.142]}, "method": {"name": "r²SCAN supercell at one k-point, searched from several starting structures in PBEsol, corrected for its size, and set against HSE06's band edges", "program": "VASP 6.6.1, with our DFT code for the band edges and the permittivity, and pydefect 0.10.1 for the correction", "known_error": "Seven anion vacancies' levels were 0.6 eV from measured ones on average; formation energies were 0.5 eV off for Schottky and Frenkel pairs, nearly all in halides, and a like calculation of neutral oxygen vacancies was 0.8 eV off."}, "notes": ["The remaining notes are on the crystal's structure and ground state.", "The gap in r²SCAN is typically 20 to 30% too narrow, by our tests."], "caution": "Some of these results are doubtful; see the notes after them.", "values": {"host_band_gap_eV": 6.58, "stable_charges": [2, 0], "further_charges_may_be_stable": true, "transition_levels": [{"charges": "+2/0", "above_valence_band_eV": 2.58, "below_conduction_band_eV": 4.0}], "formation_energy_with_fermi_level_at_valence_band_top_eV": {"+2": -2.27, "+1": 0.8, "0": 2.89}, "formation_energy_with_fermi_level_in_mid_gap_eV": 2.89, "growth_for_these_energies": {"favours_the_defect": "most", "chemical_potentials_from_elements_at_0_K_eV": {"O": -1.23}, "in_equilibrium_with": ["elemental Se", "solid Be(OH)₂ from the Materials Project"]}, "opposite_growth": {"chemical_potentials_from_elements_at_0_K_eV": {"O": -1.1}, "in_equilibrium_with": ["O₂ gas at 1000 K and 1 bar"], "adds_to_formation_energy_eV": 0.13}, "capture_of_a_carrier": {"charge_before": 2, "captures": "electron", "zero_phonon_line_eV": 3.51, "relaxation_energy_eV": 1.7, "mean_phonon_energy_meV": 61, "huang_rhys_factor": 27.6, "classical_barrier_to_nonradiative_capture_eV": 0.48, "emission_peak_if_radiative_eV": 1.81, "emission_width_at_300_K_eV": 0.83}}, "structure": {"cell": {"a": 5.593, "b": 7.524, "c": 7.819}, "sites": [["Be", "4a", 0.114, 0.2383, 0.2323], ["H", "4a", 0.1325, 0.5918, 0.5588], ["H", "4a", 0.2269, 0.5381, 0.1845], ["Se", "4a", 0.2077, 0.0842, 0.5764], ["O", "4a", 0.091, 0.0874, 0.0836], ["O", "4a", 0.1614, 0.767, 0.2117], ["O", "4a", 0.21, 0.8302, 0.8841], ["O", "4a", 0.2336, 0.4152, 0.142]], "relaxed_in": "r²SCAN", "starting_structure": "a calculated one from the Materials Project"}, "ground_state": {"method": "r²SCAN", "program": "our DFT code", "energy_above_hull_meV_per_atom": 0, "magnetic_order": "none"}, "notes_on_the_results": {"notes": ["Charges from +2 to 0 were calculated, in a supercell of 128 atoms whose images lie 11.2 Å apart. There, at one mean-value k-point, away from Γ, VASP relaxed ten defect structures with PBEsol, and then, with r²SCAN, the best at each charge that the defect held. A relaxation stops, often at its first step in the second functional, once it is predicted to gain under 4 meV more in the first or 8 meV in the second, and that gain is counted. One that runs out of steps may have up to 50 meV left. The size correction (after Kumagai and Oba) uses a static permittivity of 4.4 to 6.1 by axis. Of three sites it is on the one that is lowest at a charge of +2, by 0.29 and 0.39 eV in PBEsol. Its other charges were started only there, and on another site its levels may differ. Of the four sites that O has, only three were calculated.", "Aligned by the mean electrostatic potential, HSE06's valence-band top lies 0.70 eV below r²SCAN's, and its conduction-band bottom 0.45 eV above r²SCAN's, whose gap is 5.43 eV with the supercell's settings. Unless it is said below, a deep level stays put while those edges move, so its depth changes by that edge's shift.", "The level (+2/0) takes more than one electron at once (negative U), and there the charge +1 lies 0.49 eV higher.", "At a charge of +2, one H atom nearby moves 1.9 Å away from the site, and then has 1 O at 1.00 Å, while one other H atom moves 1.4 Å away from the site. At a charge of 0, its 2 nearest H (at first 0.99 Å away) move about 0.6 Å inwards.", "At a charge of +2 the defect can capture an electron from the conduction-band bottom, which frees 3.51 eV. The atoms then move, by 4.1 amu^½ Å in mass-weighted distance, and give 1.70 eV to phonons, so the emission peaks at 1.81 eV. Of that relaxation, 0.29 eV is the correction for the cell's size, mostly for the ions' polarisation beyond it. The motion and its forces are only those within the cell. By the forces that set off that motion, the phonons' mean energy is 61 meV, and so the Huang–Rhys factor is 28. That makes the band 0.76 eV wide at half its height in the cold, and 0.83 eV at 300 K. The two states' parabolas cross 0.48 eV up, which is the classical barrier to capture without light. Any error in HSE06's gap passes into these energies. This capture is at the level (+2/+1), 3.07 eV above the valence-band top and 3.51 eV below the conduction-band bottom. That isn't among the levels above, since the state at a charge of +1 misses being stable by 0.49 eV where it comes nearest. In that state, with one unpaired electron and 58% of the atoms' spin on one Se, one H atom nearby moves 1.8 Å away from the site, and then has 1 O at 1.00 Å, while one other H atom moves 1.3 Å away from the site. Stiff modes rule the phonons' mean energy, so the Huang–Rhys factor is a lower bound. The electron is taken from its band's edge, though by this method it first traps itself in this crystal, by 1.43 eV, which would lower the zero-phonon line by as much. In our tests in GaN, this method's emission peaks were 0.15 to 0.9 eV too low.", "No run was made at a negative charge, since the search stops where PBEsol shows no level of the defect's own for more electrons, so such a state isn't ruled out.", "H₂ and O₂ are taken as no richer than at 1000 K and 1 bar, and all else is at 0 K. With the Fermi level less than 1.13 eV above the valence-band top its energy is below zero, so it would form until it had pushed the Fermi level back.", "Only the nearest neighbours are listed, so longer bonds may be left out. HSE06 often makes so wide a gap too narrow, by a few tenths of an eV or, in the widest, by over 2 eV, so levels may lie further from one edge or both than is given, and one just inside the true gap may be missed. The edges' error also passes into the formation energies of charged states, and of those with a shallow or localised carrier."]}, "run_times": {"this_property": ["Our DFT code, r²SCAN single point (32 atoms, 36 k-points): 30 s on 4 vCPUs (Intel Xeon).", "Our DFT code, HSE06 single point with band energies (32 atoms, 16 k-points, bands at 1 k-point): 62 s on 16 vCPUs (AMD EPYC).", "Our DFT code, r²SCAN single point with band energies (32 atoms, 54 k-points, bands at 4 k-points): 25 s on 4 vCPUs (AMD EPYC).", "Our DFT code, r²SCAN DFPT Γ-point phonons, permittivity and Born charges with their ground state (32 atoms, 36 k-points, further k-points of its own for the field's response): 80 s on 16 vCPUs (AMD EPYC).", "pydefect, finite-size charge corrections, 10 runs: 2 to 3 s each on 4 vCPUs, summing to 22 s.", "Its runs, timed or not, include those on the perfect crystal, and any on an element, but not those behind its hull of competing phases."]}}